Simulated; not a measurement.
{"formula": "Ca3Au8Al3", "space_group": "C2/m", "property": "Bader charges", "method": {"name": "r²SCAN, with Bader's analysis of the density", "program": "our DFT code", "known_error": "In our tests on over 100 crystals, our DFT code's and VASP's mean charges of an element differed by 0.01 e in the median, and by about 0.3 e at most, in perchlorates, where our DFT code's match a calculation with all the electrons."}, "notes": ["Sites are numbered by element in the order of the structure's list, and are given only where an element's atoms differ by 0.05 e or more.", "A Bader charge is not an oxidation state: in a salt it's usually smaller, and in an alloy it also counts how the atoms share the space.", "Our own script averages the atoms' charges, and gives any maximum of the density on a bond between two like atoms of a non-metal or metalloid to those atoms.", "Electrons between the atoms, as in an electride, count as an atom's unless the density has a maximum there.", "The values leave out spin–orbit coupling."], "structure": {"cell": {"a": 16.345, "b": 4.532, "c": 8.973, "beta": 122.06}, "sites": [["Ca", "2a", 0, 0, 0], ["Ca", "4i", 0.2938, 0, 0.3334], ["Au", "4i", 0.1194, 0, 0.3988], ["Au", "4i", 0.1387, 0, 0.8398], ["Au", "4i", 0.3507, 0, 0.749], ["Au", "4i", 0.4877, 0, 0.3179], ["Al", "2c", 0, 0, 0.5], ["Al", "4i", 0.324, 0, 0.9969]], "relaxed_in": "r²SCAN", "starting_structure": "a calculated one from the Alexandria database"}, "values": {"mean_charges_e": {"Ca": 1.47, "Au": -1.24, "Al": 1.85}, "charges_of_unlike_sites_e": {"Au1": -0.94, "Au2": -1.87, "Au3": -1.23, "Au4": -0.93}, "mean_basin_volumes_Å3": {"Ca": 13.5, "Au": 27.3, "Al": 7.6}}, "ground_state": {"method": "r²SCAN", "program": "our DFT code", "energy_above_hull_meV_per_atom": 3, "magnetic_order": "none"}, "run_times": {"this_property": ["Our DFT code, r²SCAN single point with Bader charges (14 atoms, 324 k-points): 22 s on 16 vCPUs (AMD EPYC)."]}}